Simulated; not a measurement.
{"formula": "Li3InU3Se8", "space_group": "R-3m", "property": "Bader charges", "method": {"name": "r²SCAN, with Bader's analysis of the density", "program": "our DFT code", "known_error": "In our tests on over 100 crystals, our DFT code's and VASP's mean charges of an element differed by 0.01 e in the median, and by about 0.3 e at most, in perchlorates, where our DFT code's match a calculation with all the electrons."}, "notes": ["Sites are numbered by element in the order of the structure's list, and are given only where an element's atoms differ by 0.05 e or more.", "A Bader charge is not an oxidation state: in a salt it's usually smaller, and in an alloy it also counts how the atoms share the space.", "Our own script averages the atoms' charges, and gives any maximum of the density on a bond between two like atoms of a non-metal or metalloid to those atoms.", "Electrons between the atoms, as in an electride, count as an atom's unless the density has a maximum there.", "The values leave out spin–orbit coupling.", "The remaining notes are on the crystal's structure and ground state.", "A partly filled 5f shell has several states in r²SCAN, and a calculation can end in one that is up to 0.1 eV per atom above the lowest, with another gap and another ranking of the magnetic orders.", "The ground state's moments on uranium are the spins alone, without the orbital moments that spin–orbit coupling brings. The real moments on uranium, and their order, may be quite different, or they may vanish.", "r²SCAN puts the filled 5f levels of uranium too high and the empty ones too low, which can close a gap, and then makes its magnetic order unreliable.", "r²SCAN can give a metal moments that are too large, or that the real one lacks, and can choose the wrong order."], "caution": "The crystal's structure or ground state is in some doubt; see the notes after the results.", "structure": {"cell": {"a": 8.214, "c": 19.509}, "sites": [["Li", "9d", 0.5, 0, 0.5], ["In", "3a", 0, 0, 0], ["U", "9e", 0.5, 0, 0], ["Se", "6c", 0, 0, 0.2478], ["Se", "18h", 0.161, 0.839, 0.083]], "relaxed_in": "r²SCAN", "starting_structure": "a calculated one from the Alexandria database"}, "values": {"mean_charges_e": {"Li": 0.91, "In": 1.21, "U": 1.89, "Se": -1.2}, "charges_of_unlike_sites_e": {"Se1": -1.3, "Se2": -1.17}, "mean_basin_volumes_Å3": {"Li": 4.1, "In": 17.1, "U": 21.8, "Se": 35.6}}, "ground_state": {"method": "r²SCAN", "program": "our DFT code", "energy_above_hull_meV_per_atom": 43, "magnetic_order": "ferromagnetic", "kind_of_order_is_decided_in_this_method": false}, "notes_on_the_results": {"notes": ["The remaining notes are on the crystal's structure and ground state.", "The magnetic order is undecided, since the lowest states are too close to rank with confidence."]}, "run_times": {"this_property": ["Our DFT code, r²SCAN single point with Bader charges (15 atoms, 6×6×6 k-mesh, spin-polarised): 54 s on 16 vCPUs (AMD EPYC)."]}}